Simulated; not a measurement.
{"formula": "La2PuO6", "space_group": "Immm", "property": "magnetic ground state among collinear orders", "method": {"name": "r²SCAN", "program": "dft", "known_error": "On compounds of Ce, Yb and the actinides in our tests, it told rightly whether a magnet has a net moment or is an antiferromagnet in 29 of 41, and gave moments to 30 of 43 that have no magnetic order."}, "notes": ["The moments are spins alone, and a site's is that within a sphere whose radius is about 0.4 of its atom's shortest bond.", "A label such as O1 counts that element's sites, in the structure's order.", "The values with spin–orbit coupling rest on a further run, with no atom moved and the spins started along c. All the others leave it out. A small change in an actinide's spin doesn't show that the coupling matters little.", "A partly filled 5f shell has several states in r²SCAN, and a calculation can end in one that is up to 0.1 eV per atom above the lowest, with another gap and another ranking of the magnetic orders.", "The moments on plutonium are the spins alone, without the orbital moment, which opposes the spin and is usually as large or larger. The real moments on plutonium, and their order, may be quite different, or they may vanish.", "r²SCAN puts the filled 5f levels of plutonium too high and the empty ones too low, so the real gap may be much wider than r²SCAN's, as it was by 1.5 to 2 eV in our tests of three dioxides."], "caution": "Some of these results are doubtful; see the notes after them.", "structure": {"cell": {"a": 4.022, "b": 5.562, "c": 11.383}, "sites": [["La", "4i", 0, 0, 0.3386], ["Pu", "2a", 0, 0, 0], ["O", "4h", 0, 0.2792, 0.5], ["O", "8l", 0, 0.2335, 0.147]], "relaxed_in": "r²SCAN", "starting_structure": "a calculated one, made by putting other elements into a structure from the Materials Project or the Crystallography Open Database and relaxing it with the learned potential PET-OMat"}, "values": {"magnetic_order": "ferromagnetic", "kind_of_order_is_decided_in_this_method": false, "net_moment_μB_per_formula_unit": 2.0, "magnetisation_T": 0.18, "site_moments_μB": {"Pu": 2.16, "O1": -0.04, "O2": -0.1}, "with_spin_orbit": {"sizes_of_spin_moments_μB": {"Pu": 1.97}, "net_spin_moment_μB_per_formula_unit": 1.9}, "without_it_on_the_same_k_points": {"sizes_of_spin_moments_μB": {"Pu": 2.16}, "net_spin_moment_μB_per_formula_unit": 2.0}, "list_of_orders": [{"order": "parallel spins", "energy_meV_per_magnetic_atom": 0}, {"order": "spins opposed in none of the Pu–Pu pairs at 4.02 Å, all at 5.56 Å and half at 6.65 Å", "energy_meV_per_magnetic_atom": 0.6}, {"order": "spins opposed in none of the Pu–Pu pairs at 4.02 Å, none at 5.56 Å and all at 6.65 Å", "energy_meV_per_magnetic_atom": 0.6}, {"order": "spins opposed in half of the Pu–Pu pairs at 4.02 Å, all at 5.56 Å and half at 6.65 Å", "energy_meV_per_magnetic_atom": 6.1}, {"order": "spins opposed in all of the Pu–Pu pairs at 4.02 Å, all at 5.56 Å and half at 6.65 Å", "energy_meV_per_magnetic_atom": 10.4}]}, "ground_state": {"method": "r²SCAN", "program": "dft", "energy_above_hull_meV_per_atom": 55}, "notes_on_the_results": {"notes": ["By their coarse meshes of k-points, the list's energies can be several meV off.", "The crystal lies 55 meV per atom above another structure of this formula, one built by analogy with a form of La₂MoO₆, in space group C2/c.", "The magnetic order is undecided, since the lowest states are too close to rank with confidence. One of them has opposed spins and no net moment, and the values are for another.", "This is the lowest state found from seven collinear starts. The list's distances and energies, per Pu, are from rougher runs with fewer k-points, on the structure relaxed from parallel spins. With the full k-points, and relaxed only where that promised a gain, the best other state lies 0.5 meV per Pu higher. The gap depends on the order: in r²SCAN and on the same k-points, another state, with opposed spins and no net moment, has a gap that is 0.21 eV wider. The list leaves out further states, from +11.9 up."]}}